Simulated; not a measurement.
{"formula": "K2(SH)I", "space_group": "P2_1/m", "property": "relaxed structure and formation energy", "method": {"name": "r²SCAN+rVV10", "program": "dft"}, "notes": ["A learned potential took the relaxation's first steps, and DFT finished it. No distortion of lower symmetry was looked for, except any that an order of spins or orbitals brings, so the crystal may be unstable against one.", "The values with spin–orbit coupling rest on a further run, with no atom moved. All the others leave it out.", "The hull is built from a list of measured and predicted phases of these elements, in the same method. Most of those were relaxed by a learned potential and then loosely by DFT, which in a few left the potential's cell as it was.", "The formation energy leaves out zero-point energy, which matters with so much hydrogen.", "A label such as K1 counts that element's sites, in the structure's order.", "Our list of phases has no other structure of this formula, so none was compared.", "The gap in r²SCAN+rVV10 is typically 20 to 30% too narrow, by our tests."], "caution": "Some of these results are doubtful; see the notes after them.", "structure": {"cell": {"a": 6.817, "b": 4.916, "c": 9.201, "beta": 98.22}, "sites": [["K", "2e", 0.2151, 0.25, 0.3529], ["K", "2e", 0.2635, 0.25, 0.9022], ["H", "2e", 0.6308, 0.25, 0.7569], ["S", "2e", 0.7682, 0.25, 0.8777], ["I", "2e", 0.7205, 0.25, 0.3706]], "relaxed_in": "r²SCAN+rVV10", "before_relaxation": {"source": "a calculated one, made by putting other elements into a structure from the Materials Project or the Crystallography Open Database and relaxing it with the learned potential PET-OMat", "space_group": "P2_1/m", "cell": {"a": 7.698, "b": 4.907, "c": 9.377, "beta": 107.83}, "sites": [["K", "2e", 0.2088, 0.25, 0.4041], ["K", "2e", 0.2348, 0.25, 0.9666], ["H", "2e", 0.619, 0.25, 0.7688], ["S", "2e", 0.8033, 0.25, 0.8203], ["I", "2e", 0.703, 0.25, 0.2979]]}}, "values": {"formation_energy_eV_per_atom": -1.224, "energy_above_hull_meV_per_atom": 5, "cohesive_energy_eV_per_atom": 2.97, "band_gap_eV": 4.11, "gap_is_direct": true, "least_direct_gap_eV": 4.11, "density_g_per_cm3": 2.59, "volume_Å3_per_atom": 30.52, "magnetic_order": "none", "formation_energy_with_spin_orbit_eV_per_atom": -1.218, "band_gap_with_spin_orbit_eV": 4.03, "least_direct_gap_with_spin_orbit_eV": 4.03, "dimensions_of_bonding": 3, "is_polar": false, "nearest_neighbours_Å": {"H–S": 1.35, "K–S": 3.21, "K–I": 3.4}, "neighbours": {"K1": "2 S at 3.26 Å and 4 I (1 at 3.40, 1 at 3.43 and 2 at 3.52 Å) [KS₂I₄ octahedron, angles 84 to 99°]", "K2": "4 S (2 at 3.21, 1 at 3.35 and 1 at 3.48 Å) and 2 I at 3.53 Å [KS₄I₂ octahedron, angles 80 to 101°]", "H": "1 S at 1.35 Å, facing 2 I at 3.51 Å (S–H···I 129°, beyond van der Waals contact)", "S": "1 H at 1.35 Å and 6 K at 3.21 to 3.48 Å", "I": "6 K at 3.40 to 3.53 Å"}, "lowest_mixture_of_other_formulas": [{"formula": "KSH", "space_group": "P2_1/m", "share_of_atoms": 0.6, "formation_energy_eV_per_atom": -0.92, "structure_is_from": "the Materials Project"}, {"formula": "KI", "space_group": "Fm-3m", "share_of_atoms": 0.4, "formation_energy_eV_per_atom": -1.693, "structure_is_from": "the Materials Project"}], "energy_above_that_mixture_meV_per_atom": 5}, "notes_on_the_results": {"notes": ["The crystal's relaxation moved far from the starting structure.", "The formation energy is relative to bcc K, H₂ molecules, orthorhombic S₈ and solid I₂.", "No moments survive from a start with parallel spins.", "The band gap is direct, at Γ."], "on_the_method": {"known_error": "On compounds with a large volume per atom in our tests, it missed measured formation enthalpies by 0.06 eV per atom and volumes by 1.7% on average. Its competing phases and elements may have used any of our builds. Put on one zero, their energies agreed within 0.13 meV per atom in nine of ten, but about one magnetic run in fifty ended in another state."}}, "run_times": {"relaxation_and_ground_state": ["r²SCAN+rVV10 single point, 3 runs (10 atoms): from 4 s (24 k-points) to 15 s (36 k-points, spin-polarised) on 4 vCPUs (Intel Xeon), summing to 29 s.", "r²SCAN+rVV10 relaxation, 2 runs (10 atoms, 36 k-points): 18 s (2 steps) and 30 s (9 steps) on 4 vCPUs (Intel Xeon).", "r²SCAN+rVV10 single point with band energies, 2 runs (10 atoms, 36 k-points): 5 s (bands at 5 k-points) and 11 s (bands at 92 k-points) on 4 vCPUs (AMD EPYC 9R45).", "r²SCAN+rVV10+SOC single point with band energies (10 atoms, 24 k-points, bands at 12 k-points): 3 s on one H100 GPU.", "Together these used 6.2 vCPU-minutes and 3 s of an H100."]}}